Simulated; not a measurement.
{"formula": "RaMg2OsH8", "space_group": "P4_2/mmc", "property": "Mössbauer parameters", "of": {"nucleus": "189Os"}, "method": {"name": "r²SCAN", "program": "dft", "known_error": "These runs use's own PAW data, which differ from the ground state's."}, "notes": ["The parameters are for atoms at rest. Velocities are for the γ ray of 36.2 keV. The coupling is eQVzz, for the ground level's tabulated quadrupole moment Q of +860 mb (Stone, IAEA, INDC(NDS)-0833, 2021).", "The isomer shift is against a source of ¹⁸⁹Ir, from the density at the nucleus by a straight line that is fitted to the measured shifts of 5 sites. So few sites, none of them in an alloy, make the known error itself unsure, and three of them are complex ions, which we calculated in salts of our own choice. We haven't compared this nucleus's calculated couplings with measured ones.", "Spin–orbit coupling is left out, which can move the gradients at and beside Os. In our tests it moved some heavy elements' by next to nothing, and Bi's in Bi₂Se₃ by over half.", "The remaining notes are on the crystal's structure and ground state.", "Nearly all the compounds of Ra from which the hull is built are copies of like elements' compounds, so a missing competing phase is likelier than usual.", "The gap in r²SCAN is typically 20 to 30% too narrow, by our tests.", "With spin–orbit coupling a gap in r²SCAN is usually too narrow, so it needn't be nearer the real one than the gap without."], "values": {"sites": {"Os": {"isomer_shift_mm_per_s": 0.29, "quadrupole_coupling_mm_per_s": -11.83, "Vzz_1e21_V_per_m2": -16.6, "asymmetry": 0, "Vzz_axis": "along c (towards a neighbouring H)"}}}, "structure": {"cell": {"a": 5.031, "c": 10.917}, "sites": [["Ra", "2c", 0, 0.5, 0], ["Mg", "4i", 0, 0.5, 0.3599], ["Os", "2e", 0, 0, 0.25], ["H", "4g", 0, 0, 0.0953], ["H", "4k", 0.2444, 0.5, 0.5], ["H", "8n", 0.2409, 0.2409, 0.25]], "relaxed_in": "r²SCAN", "starting_structure": "a guess, made by putting other elements into another crystal's structure, with its cell estimated from like compounds, by learned potentials and a fit to DFT's volumes"}, "ground_state": {"method": "r²SCAN", "program": "dft", "energy_above_hull_meV_per_atom": 0, "magnetic_order": "none"}, "notes_on_the_results": {"notes": ["By Löwdin's projections in the DFT code, Os's d orbitals hold 7.51 electrons, and dxy + dx²−y² − (dxz + dyz)/2 − dz² is −0.05, with z along the axis of Vzz. These counts move charge from anions to cations, so they compare only between sites with like neighbours, and to about 0.03 electron. A positive imbalance makes Vzz more positive, but uneven p orbitals, which aren't counted, often outweigh it."]}, "run_times": {"this_property": ["r²SCAN single point with electric field gradients (24 atoms, 144 k-points): 31 s on 4 vCPUs (Intel Xeon).", "r²SCAN single point (24 atoms, 144 k-points): 40 s on 4 vCPUs (Intel Xeon).", "Together these used 4.7 vCPU-minutes."]}}